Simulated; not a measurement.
{"material": "amorphous SiO₂/largely crystalline HfO₂ with an oxide layer of 50% Be and 50% P, at 3.6×10¹⁴ cations/cm²", "family": "thinner and thicker dipole layers between amorphous silica and largely crystalline hafnia", "design": {"dopant": "P", "codopant": "Be", "share": 50, "cations": 4}, "added_cations_1e14_per_cm2": {"Be": 1.81, "P": 1.81}, "method": "Learned potentials made this structure. NEP89 quenched the two films, and PET-MAD relaxed them, and then, with every mass set to 25 u, melted the middle of the stack at 5000 K, held it at 3200 K for 4.5 ps, cooled it to 1400 K in 9 ps and then to 100 K, and relaxed it. r²SCAN at 500 eV (PAW, Γ point, dipole correction) then relaxed it for up to 12 steps, towards 0.12 eV/Å. Atoms tagged 0 stayed where the potentials put them, and those tagged 2 moved as one body. The undoped stacks' and crystalline oxides' values were calculated beforehand in the DFT code, with the same PAW files. A threshold shift is the vacuum step of a blank, which is the same stack with a layer of HfO₂, less this stack's. In trials with P alone, at eight cations a cell, no chain of bonds joined the silica to the hafnia in 3 of 16 cells. The shift of such a cell is that of two separate faces with the oxide between them, and not of a bonded gate stack. The blank's layer has as many cations as this one. What HSE06 adds to the blank is taken from a blank with eight. No cell was tested for whether bonds still join the silica to the hafnia.", "check_against_measurements": "At this dose the method failed its check. With La, Al and Y, mean shifts from the blank were 0.165 V off, where predicting no shift gives 0.166, though the three came out in the measured order. From the stack with no layer, which wasn't the check's zero, they were 0.05 V off. The measured values were interpolated or scaled from other doses, and the other elements and quantities are unchecked at this one. No measured shift was compared for Be. No measured shift was compared for P.", "limits": "There is no silicon channel, gate metal or fixed charge, and the layer was put at the interface by hand. The potentials have no explicit long-range electrostatics. PET-MAD's energies favour large dipoles more than r²SCAN's do, so it probably exaggerates differences between layers. The slab's free faces can set its gap. The melt's height is fixed by an assumed volume for each oxide, which the added thickness mostly repeats.", "note": "This is one small glass. Its step scatters from glass to glass by 0.6 to 1.2 V, depending on the layer, so only the mean of many is a prediction. A state's shares are as the DFT code divides it among the atoms, and another division would give other shares.", "zero_of_the_shifts": "The blank only adds HfO₂ to HfO₂, which should shift nothing, yet its vacuum step lies 0.21 ± 0.05 V from that of the stack with no layer, for an unknown cause. So the zero of these shifts is unsure by about that much, and those from the blank were mostly more negative than the measured ones. This layer's mean shift is negative from the blank and positive from the stack with no layer, so the calculation doesn't show which way it moves a threshold.", "threshold_shift_of_all_cells_V": {"mean": -0.17, "standard_error": 0.089, "cells": 127, "mean_from_the_stack_with_no_layer": 0.041}, "r2SCAN": {"vacuum_step_hafnia_less_silica_eV": -2.468, "slab_gap_eV": 3.94, "highest_filled_state_shares": {"O": 0.94, "Si": 0.04, "Hf": 0.0, "Be": 0.02, "P": 0.0}, "lowest_empty_state_shares": {"O": 0.39, "Si": 0.0, "Hf": 0.61, "Be": 0.0, "P": 0.0}, "threshold_shift_V": 0.63, "largest_force_left_eV_per_angstrom": 0.105, "dopants": {"Be": {"effective_coordination_number": 2.76, "oxygen_bond_angstrom": 1.536, "share_of_its_oxygens_on_Si": 0.67, "share_of_its_oxygens_on_Hf": 0.33}, "P": {"effective_coordination_number": 3.86, "oxygen_bond_angstrom": 1.539, "share_of_its_oxygens_on_Si": 0.12, "share_of_its_oxygens_on_Hf": 0.75}}, "Si_O_Si_bridges": 45, "oxygens_on_one_Si": 6, "O_O_bonds": 0}, "structure_from_the_learned_potentials": {"cell_angstrom": [10.5, 10.5, 28.0], "elements": "O Si Si O O Si Si O O Si O O O O O O Si Si O O O O O Si O O O O O Si O O Si Si Si O O O O O Si O Si O O Si O Si O O O O O O Si Si Si O Si O Si O O O O O Si Si Si O O O O O O O Hf O O Hf Hf O Hf O Hf O O Hf O O O Hf O O Hf O Hf O O Hf O O O O Hf O O O Hf Hf O O O Hf O Hf O Hf O O O Hf O Hf O Hf O O O Hf O O Hf O O Hf O Hf O O O Hf O O O O Be P O P O Be O O O", "tags": "01110110100100100000110011110000010110001101001101000110001101001101100012212112121121211212222111121122221221122221211121122112121112212211212211111111111", "positions_angstrom": [[3.617, 1.126, 7.458], [0.086, 0.482, 11.677], [7.8, 1.078, 11.937], [7.858, 0.865, 10.315], [2.63, 7.328, 5.631], [7.128, 6.757, 11.911], [2.811, 1.506, 11.597], [6.095, 4.151, 5.868], [6.934, 8.012, 12.902], [1.507, 3.139, 6.254], [9.418, 0.23, 6.085], [1.842, 8.353, 9.94], [2.141, 4.634, 6.015], [0.182, 6.115, 6.077], [6.314, 3.093, 10.198], [10.441, 2.784, 5.921], [6.279, 2.517, 6.058], [1.749, 6.162, 6.407], [7.219, 9.412, 6.936], [8.988, 1.961, 8.008], [3.302, 0.031, 11.966], [9.249, 0.725, 12.566], [2.459, 2.173, 5.357], [8.832, 9.543, 7.037], [10.46, 3.164, 15.462], [4.452, 8.604, 10.924], [8.847, 4.599, 10.481], [2.303, 8.01, 12.41], [9.32, 8.074, 6.641], [2.61, 7.685, 8.726], [4.846, 8.746, 6.398], [6.202, 2.205, 7.657], [6.778, 5.261, 6.858], [6.199, 9.318, 13.53], [9.443, 6.507, 7.013], [10.392, 1.081, 10.174], [7.781, 2.775, 12.139], [1.699, 2.822, 7.849], [9.465, 6.393, 8.644], [7.808, 2.2, 5.606], [1.071, 8.021, 11.311], [5.843, 6.453, 10.949], [3.26, 8.761, 6.174], [8.312, 7.146, 10.899], [5.09, 1.649, 5.341], [9.194, 1.832, 6.383], [2.838, 1.71, 9.99], [3.599, 8.99, 12.22], [9.324, 9.931, 8.536], [0.253, 6.632, 11.051], [3.969, 6.852, 9.04], [2.619, 8.9, 7.652], [6.53, 4.688, 8.358], [0.232, 9.362, 11.669], [8.09, 4.002, 13.223], [3.077, 2.262, 8.485], [6.088, 8.315, 7.304], [6.265, 6.781, 6.814], [9.376, 6.104, 10.24], [1.29, 1.418, 12.214], [3.602, 1.123, 5.827], [3.686, 2.606, 12.389], [8.343, 5.433, 6.514], [1.749, 6.509, 8.014], [6.664, 0.178, 12.675], [7.406, 5.354, 12.673], [5.746, 3.326, 8.735], [9.104, 0.875, 9.232], [5.11, 7.505, 9.983], [5.972, 8.356, 8.936], [3.092, 10.142, 5.324], [4.138, 3.494, 8.585], [9.639, 2.517, 18.822], [0.28, 7.866, 20.652], [0.328, 9.617, 22.607], [7.394, 9.651, 19.055], [1.694, 9.616, 21.132], [2.155, 4.199, 16.999], [1.963, 2.648, 19.024], [6.943, 2.609, 21.151], [8.892, 7.954, 18.687], [5.532, 0.864, 20.662], [3.617, 3.509, 14.138], [2.552, 6.098, 18.976], [9.535, 4.36, 22.243], [2.884, 7.214, 16.703], [8.387, 9.613, 22.672], [8.516, 4.308, 18.692], [4.854, 4.712, 17.389], [8.054, 4.359, 20.864], [4.133, 5.327, 14.423], [6.943, 6.11, 21.15], [3.13, 9.614, 22.667], [8.389, 6.113, 22.672], [1.694, 2.615, 21.13], [2.219, 9.478, 19.077], [3.486, 7.988, 18.457], [4.67, 2.558, 15.51], [0.37, 5.643, 15.088], [6.946, 9.611, 21.146], [0.499, 9.337, 16.05], [5.278, 7.628, 17.564], [5.573, 2.609, 22.623], [5.527, 4.358, 20.664], [1.693, 6.116, 21.132], [2.809, 7.866, 20.848], [7.896, 6.171, 19.086], [8.057, 7.861, 20.859], [9.533, 7.862, 22.242], [3.343, 4.196, 18.629], [4.599, 8.953, 13.482], [5.529, 7.854, 20.664], [8.388, 2.609, 22.676], [9.535, 0.862, 22.241], [5.574, 6.107, 22.623], [3.105, 0.747, 18.629], [0.277, 4.364, 20.651], [5.884, 2.699, 17.075], [6.888, 0.914, 17.119], [8.018, 8.272, 17.023], [0.33, 2.615, 22.608], [0.512, 2.814, 17.395], [7.468, 4.036, 17.031], [4.276, 4.363, 22.245], [5.572, 9.611, 22.614], [1.143, 6.106, 16.931], [7.148, 2.632, 19.055], [2.811, 0.863, 20.846], [4.413, 9.958, 17.887], [4.276, 7.862, 22.245], [6.687, 6.084, 15.531], [6.408, 9.5, 15.102], [8.352, 0.943, 18.537], [2.807, 4.368, 20.849], [0.329, 6.113, 22.609], [6.374, 9.327, 17.05], [0.282, 0.869, 20.651], [4.277, 0.862, 22.243], [9.733, 4.235, 13.323], [4.399, 2.359, 18.398], [8.06, 0.861, 20.856], [4.885, 6.202, 16.054], [3.13, 2.614, 22.659], [3.13, 6.116, 22.664], [1.659, 3.883, 13.853], [0.064, 7.259, 17.978], [7.359, 4.759, 15.658], [0.179, 10.362, 17.035], [10.23, 4.688, 17.705], [0.31, 4.242, 14.446], [1.482, 0.811, 17.324], [7.636, 3.661, 10.654], [7.477, 3.641, 14.623], [9.686, 1.052, 16.741], [9.985, 9.91, 18.389]]}, "structure_after_r2SCAN": {"cell_angstrom": [10.5, 10.5, 28.0], "elements": "O Si Si O O Si Si O O Si O O O O O O Si Si O O O O O Si O O O O O Si O O Si Si Si O O O O O Si O Si O O Si O Si O O O O O O Si Si Si O Si O Si O O O O O Si Si Si O O O O O O O Hf O O Hf Hf O Hf O Hf O O Hf O O O Hf O O Hf O Hf O O Hf O O O O Hf O O O Hf Hf O O O Hf O Hf O Hf O O O Hf O Hf O Hf O O O Hf O O Hf O O Hf O Hf O O O Hf O O O O Be P O P O Be O O O", "tags": "01110110100100100000110011110000010110001101001101000110001101001101100012212112121121211212222111121122221221122221211121122112121112212211212211111111111", "positions_angstrom": [[3.617, 1.126, 7.458], [0.081, 0.511, 11.667], [7.801, 1.104, 11.963], [7.86, 0.878, 10.34], [2.63, 7.328, 5.631], [7.138, 6.807, 11.938], [2.807, 1.526, 11.591], [6.095, 4.151, 5.868], [6.982, 8.058, 12.953], [1.507, 3.139, 6.254], [9.418, 0.23, 6.085], [1.83, 8.352, 9.934], [2.141, 4.634, 6.015], [0.182, 6.115, 6.077], [6.316, 3.102, 10.201], [10.441, 2.784, 5.921], [6.279, 2.517, 6.058], [1.749, 6.162, 6.407], [7.219, 9.412, 6.936], [8.988, 1.961, 8.008], [3.332, 0.076, 12.014], [9.258, 0.765, 12.576], [2.459, 2.173, 5.357], [8.832, 9.543, 7.037], [10.307, 3.115, 15.58], [4.419, 8.648, 10.892], [8.837, 4.624, 10.506], [2.293, 8.05, 12.41], [9.32, 8.074, 6.641], [2.61, 7.685, 8.726], [4.846, 8.746, 6.398], [6.202, 2.205, 7.657], [6.778, 5.261, 6.858], [6.192, 9.34, 13.569], [9.443, 6.507, 7.013], [10.382, 1.106, 10.167], [7.756, 2.801, 12.171], [1.699, 2.822, 7.849], [9.465, 6.393, 8.644], [7.808, 2.2, 5.606], [1.062, 8.047, 11.309], [5.829, 6.517, 11.008], [3.26, 8.761, 6.174], [8.304, 7.172, 10.898], [5.09, 1.649, 5.341], [9.194, 1.832, 6.383], [2.845, 1.694, 9.985], [3.597, 9.021, 12.212], [9.324, 9.931, 8.536], [0.239, 6.658, 11.067], [3.969, 6.852, 9.04], [2.619, 8.9, 7.652], [6.53, 4.688, 8.358], [0.228, 9.393, 11.656], [8.058, 4.028, 13.257], [3.077, 2.262, 8.485], [6.088, 8.315, 7.304], [6.265, 6.781, 6.814], [9.372, 6.125, 10.241], [1.289, 1.437, 12.205], [3.602, 1.123, 5.827], [3.647, 2.662, 12.381], [8.343, 5.433, 6.514], [1.749, 6.509, 8.014], [6.676, 0.211, 12.741], [7.43, 5.411, 12.716], [5.746, 3.326, 8.735], [9.093, 0.876, 9.231], [5.098, 7.527, 9.988], [5.972, 8.356, 8.936], [3.092, 10.142, 5.324], [4.138, 3.494, 8.585], [9.406, 2.522, 18.972], [0.089, 7.855, 20.786], [0.138, 9.606, 22.74], [7.164, 9.647, 19.179], [1.504, 9.605, 21.266], [1.919, 4.185, 17.166], [1.743, 2.627, 19.162], [6.753, 2.598, 21.284], [8.656, 7.948, 18.802], [5.342, 0.853, 20.796], [3.547, 3.5, 14.151], [2.319, 6.095, 19.103], [9.344, 4.349, 22.376], [2.655, 7.198, 16.825], [8.197, 9.602, 22.806], [8.27, 4.297, 18.791], [4.633, 4.71, 17.529], [7.864, 4.348, 20.997], [3.972, 5.322, 14.527], [6.753, 6.099, 21.284], [2.94, 9.603, 22.8], [8.198, 6.102, 22.806], [1.504, 2.604, 21.263], [2.013, 9.468, 19.21], [3.279, 7.993, 18.541], [4.514, 2.56, 15.594], [0.268, 5.573, 15.204], [6.756, 9.6, 21.28], [0.232, 9.337, 16.176], [5.057, 7.658, 17.627], [5.383, 2.598, 22.756], [5.337, 4.348, 20.798], [1.503, 6.105, 21.266], [2.619, 7.855, 20.982], [7.658, 6.159, 19.212], [7.867, 7.85, 20.992], [9.343, 7.851, 22.376], [3.124, 4.185, 18.753], [4.609, 8.935, 13.463], [5.338, 7.844, 20.797], [8.197, 2.598, 22.809], [9.345, 0.851, 22.375], [5.384, 6.096, 22.756], [2.873, 0.734, 18.746], [0.087, 4.353, 20.784], [5.655, 2.694, 17.2], [6.661, 0.914, 17.256], [7.792, 8.27, 17.139], [0.14, 2.604, 22.741], [0.286, 2.806, 17.54], [7.254, 3.989, 17.112], [4.086, 4.352, 22.378], [5.382, 9.6, 22.747], [0.925, 6.089, 17.072], [6.92, 2.628, 19.188], [2.621, 0.852, 20.98], [4.173, 9.963, 17.964], [4.086, 7.851, 22.378], [6.496, 6.035, 15.67], [6.31, 9.516, 15.165], [8.125, 0.941, 18.668], [2.617, 4.357, 20.982], [0.139, 6.102, 22.742], [6.168, 9.348, 17.111], [0.092, 0.858, 20.784], [4.087, 0.851, 22.376], [9.707, 4.193, 13.391], [4.164, 2.346, 18.515], [7.87, 0.85, 20.989], [4.699, 6.183, 16.166], [2.94, 2.603, 22.792], [2.94, 6.105, 22.797], [1.581, 3.775, 14.025], [-0.188, 7.242, 18.088], [7.2, 4.719, 15.728], [-0.063, 10.354, 17.173], [9.982, 4.672, 17.814], [0.218, 4.172, 14.566], [1.247, 0.792, 17.455], [7.632, 3.685, 10.656], [7.426, 3.679, 14.654], [9.441, 1.046, 16.902], [9.765, 9.895, 18.537]]}, "run_times": ["melt and quench of 2 cells with the learned potential PET-MAD, 64 runs (155 atoms): 3,953 to 5,178 s each on 4 vCPUs (AMD EPYC).", "r²SCAN relaxation, 128 runs (155 atoms): 99 to 904 s each on 16 vCPUs (AMD EPYC, Intel Xeon).", "HSE06 single point, 3 runs (155 atoms): 358 to 512 s each on 16 vCPUs (AMD EPYC)."]}